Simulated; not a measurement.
{"formula": "ZnGa2Sn2", "space_group": "P4/mbm", "property": "relaxed structure and formation energy", "method": {"name": "r²SCAN", "program": "dft", "known_error": "On alloys and other crystals with few anions or none in our tests, it missed measured formation enthalpies by 0.05 eV per atom and volumes by 1.5% on average. Its competing phases and elements may have used any of our builds. Put on one zero, their energies agreed within 0.13 meV per atom in nine of ten, but about one magnetic run in fifty ended in another state."}, "notes": ["The values with spin–orbit coupling rest on a further run, with no atom moved. All the others leave it out.", "The hull is built from a list of measured and predicted phases of these elements, in the same method. Most of those were relaxed by a learned potential and then loosely by DFT, which in a few left the potential's cell as it was.", "The states at the Fermi level are averaged over about 0.1 eV.", "The formation energy is relative to hcp Zn, α-Ga and grey Sn.", "Our list of phases has no other structure of this formula, so none was compared.", "r²SCAN puts grey tin, the reference for Sn, about 0.1 eV per atom too far below white tin, the metal (against the real difference in Mehl et al., arXiv:2010.07168). So a metal's formation energy can be about 0.1 eV too high for each Sn atom, as our fit to measured intermetallics also finds, with a wide scatter. That changes its energy above the hull only where elemental Sn is a competing phase."], "caution": "Some of these results are doubtful; see the notes after them.", "structure": {"cell": {"a": 6.433, "c": 5.456}, "sites": [["Zn", "2a", 0, 0, 0], ["Ga", "4g", 0.137, 0.637, 0], ["Sn", "4h", 0.2235, 0.7235, 0.5]], "relaxed_in": "r²SCAN", "before_relaxation": {"source": "a calculated one from the Alexandria database", "space_group": "P4/mbm", "cell": {"a": 6.801, "c": 4.815}, "sites": [["Zn", "2a", 0, 0, 0], ["Ga", "4g", 0.1356, 0.6356, 0], ["Sn", "4h", 0.3123, 0.8123, 0.5]]}}, "values": {"formation_energy_eV_per_atom": 0.185, "energy_above_hull_meV_per_atom": 185, "cohesive_energy_eV_per_atom": 2.55, "band_gap_eV": 0.0, "states_at_fermi_level_per_eV_per_atom": 0.41, "unenhanced_sommerfeld_coefficient_mJ_per_K2_per_mol_of_atoms": 0.96, "density_g_per_cm3": 6.5, "volume_Å3_per_atom": 22.58, "magnetic_order": "none", "formation_energy_with_spin_orbit_eV_per_atom": 0.186, "band_gap_with_spin_orbit_eV": 0.0, "states_at_fermi_level_with_spin_orbit_per_eV_per_atom": 0.41, "dimensions_of_bonding": 3, "is_polar": false, "nearest_neighbours_Å": {"Ga–Ga": 2.49, "Zn–Ga": 2.5, "Ga–Sn": 2.84}, "neighbours": {"Zn": "4 Ga at 2.50 Å [square]", "Ga": "1 Ga at 2.49 Å, 2 Zn at 2.50 Å and 2 Sn at 2.84 Å", "Sn": "2 Ga at 2.84 Å (148° apart) and 4 Sn at 3.23 Å"}, "shortest_distances_of_other_pairs_Å": {"Zn–Sn": 3.56}, "lowest_mixture_of_other_formulas": [{"formula": "Ga", "share_of_atoms": 0.4}, {"formula": "Sn", "share_of_atoms": 0.4}, {"formula": "Zn", "share_of_atoms": 0.2}], "energy_above_that_mixture_meV_per_atom": 185}, "notes_on_the_results": {"notes": ["DFT reaches this structure both by itself and after a learned potential has taken the relaxation's first steps. No distortion of lower symmetry was looked for, except any that an order of spins or orbitals brings, so the crystal may be unstable against one.", "The crystal's relaxation moved far from the starting structure.", "No moments survive from a start with parallel spins."]}, "run_times": {"relaxation_and_ground_state": ["The learned potential PET-MAD, first guess at the structure, which DFT may not use (10 atoms): 15 s on 4 vCPUs (AMD EPYC).", "r²SCAN single point, 13 runs: from 9 s (10 atoms, 144 k-points, light settings) to 51 s (20 atoms, 72 k-points, spin-polarised, light settings) on 4 vCPUs (Intel Xeon), summing to 6.1 min.", "r²SCAN single point (20 atoms, 72 k-points, spin-polarised, light settings): 8 s on 16 vCPUs (AMD EPYC).", "r²SCAN relaxation, 3 runs (10 atoms): from 13 s (72 k-points, 2 steps) to 21 s (160 k-points, 7 steps) on 4 vCPUs (Intel Xeon), summing to 54 s.", "r²SCAN relaxation, 4 runs (10 atoms): from 7 s (180 k-points, 2 steps) to 22 s (432 k-points, 11 steps) on 16 vCPUs (AMD EPYC), summing to 50 s.", "r²SCAN single point with band energies (10 atoms, 180 k-points, bands at 113 k-points): 8 s on 16 vCPUs (AMD EPYC).", "r²SCAN single point with density of states (10 atoms, 108 k-points, 864-point k-mesh for the density of states): 17 s on 4 vCPUs (Intel Xeon).", "r²SCAN+SOC single point with density of states (10 atoms, 108 k-points, 864-point k-mesh for the density of states): 19 s on 16 vCPUs (AMD EPYC).", "Together these used 53 vCPU-minutes."]}}